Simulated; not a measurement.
{"formula": "TmRh3C", "space_group": "Pm-3m", "property": "plasma frequency and Fermi velocity", "method": {"name": "r²SCAN", "program": "Our DFT code and BoltzTraP2 26.3.1", "known_error": "In our tests on 28 metals, its plasma frequencies missed the measured ones by 13% in the median and were mostly too high, most of all in the magnets Fe and FeSn, at 1.7 and 2.6 times the measured."}, "notes": ["BoltzTraP2 interpolated the bands from 280 irreducible k-points. The sums over the Fermi surface are at 300 K, without spin–orbit coupling. The plasma frequency is Drude's, unscreened. All electrons are taken to have one mean free path λ, which isn't calculated. Correlations that make electrons heavier are left out.", "The remaining notes are on the crystal's structure and ground state.", "Tm is calculated as trivalent, with its 4f electrons held in the core, so their moment and levels are left out. Its PAW file is pslibrary's, regenerated with an added f projector that was set by agreement with VASP."], "values": {"plasma_frequency_eV": 1.79, "rms_fermi_velocity_1e5_m_per_s": 4.6, "resistivity_times_mean_free_path_1e-16_ohm_m2": 86.1}, "structure": {"cell": {"a": 4.122}, "sites": [["Tm", "1a", 0, 0, 0], ["Rh", "3c", 0, 0.5, 0.5], ["C", "1b", 0.5, 0.5, 0.5]], "relaxed_in": "r²SCAN", "starting_structure": "a calculated one from the Materials Project"}, "ground_state": {"method": "r²SCAN", "program": "our DFT code", "energy_above_hull_meV_per_atom": 30, "magnetic_order_without_4f_moments": "none"}, "run_times": {"this_property": ["Our DFT code, r²SCAN single point with band energies, 5 runs (5 atoms, 686 k-points): from 8 s (bands at 56 k-points) to 11 s (bands at 320 k-points) on 4 vCPUs, summing to 48 s.", "BoltzTraP2, band interpolation and Boltzmann transport, 3 runs (5 atoms): from 2 s (4 bands, 56 irreducible k-points) to 8 s (6 bands, 110 irreducible k-points) on 4 vCPUs (AMD EPYC), summing to 16 s.", "Together these used 4.3 vCPU-minutes."]}}